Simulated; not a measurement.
{"formula": "MgTi2Ga2", "space_group": "P4/mbm", "property": "Bader charges", "method": {"name": "r²SCAN, with Bader's analysis of an all-electron density by linearised augmented plane waves (LAPW), on the structure that was relaxed by PAW", "program": "The DFT code, after a first analysis in the DFT code", "known_error": "LAPW is used since a first analysis by PAW showed a very flat density between the atoms. There a small change of the density can create, remove or multiply the electrons outside the atoms, and the DFT code warns that even a small error or strain can change an atom's charge by over 1 e. We give no figure for LAPW's own error, and these values are for one functional, one volume and one k-mesh, and for its default basis. A larger basis can still change or remove a faint maximum."}, "notes": ["A Bader charge is not an oxidation state: in a salt it's usually smaller, and in an alloy it also counts how the atoms share the space.", "Our own script averages the atoms' charges, and gives any maximum of the density on a bond between two like atoms of a non-metal or metalloid to those atoms.", "Electrons between the atoms, as in an electride, count as an atom's unless the density has a maximum there."], "values": {"mean_charges_e": {"Mg": 1.5, "Ti": 1.06, "Ga": -1.8}, "mean_basin_volumes_Å3": {"Mg": 6.5, "Ti": 13.5, "Ga": 25.4}}, "structure": {"cell": {"a": 6.957, "c": 3.48}, "sites": [["Mg", "2a", 0, 0, 0], ["Ti", "4h", 0.1758, 0.6758, 0.5], ["Ga", "4g", 0.3757, 0.8757, 0]], "relaxed_in": "r²SCAN", "starting_structure": "a calculated one from the Alexandria database"}, "ground_state": {"method": "r²SCAN", "program": "dft", "energy_above_hull_meV_per_atom": 57, "magnetic_order": "none"}, "notes_on_the_results": {"notes": ["LAPW finds under 0.02 electrons per formula unit in maxima of the density that belong to no atom, but a small change of the density could enlarge them.", "A run by PAW on the same build, with a cutoff of 700 eV, has no electrons outside the atoms, and the same charges within 0.01 e."]}, "run_times": {"this_property": ["r²SCAN single point with Bader charges (10 atoms, 504 k-points): 21 s on 4 vCPUs (AMD EPYC).", "r²SCAN all-electron LAPW single point with Bader charges (10 atoms, 504 k-points): 2.0 min on 4 vCPUs (Intel Xeon).", "r²SCAN single point with Bader charges (10 atoms, 504 k-points, 700 eV cutoff): 27 s on 4 vCPUs (Intel Xeon).", "Together these used 11 vCPU-minutes."]}}